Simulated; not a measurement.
{"formula": "V2SiO4", "space_group": "Pnma", "property": "orbital make-up of the electronic states", "method": {"name": "r²SCAN+U (U = 1 eV on V), with Löwdin's projections of the states", "program": "our DFT code", "known_error": "In our tests on eleven compounds of Cr to Ni, VASP's U, which acts on other orbitals than our DFT code's, gave the d states 1 to 9 points more of the valence edge, in one made the lowest empty state another band's, and moved the d states' centre up by up to 0.4 eV and the anion's p down by up to 0.6 in the five where those were compared, while another choice of orbitals often changes a share by 10 to 60% of itself."}, "notes": ["Our DFT code projects the states on free atoms' orbitals, made orthogonal by Löwdin's method, and our own script averages over energy, so counts and shares are approximate.", "A shell's centre is the mean energy of the middle 80% of its filled states, over all its element's atoms, and its marks are the means around their 10% and 90% points. Its count includes its share of the bonds, so a formally empty shell has one too.", "What a shell has below the lowest energy that is counted, as in the 2s bands of N, O and F, is left out, so its count can be short.", "Energies are from the valence-band top, and states are counted down to −12 eV. A shell may have gaps between its marks, so its centre is a mean and needn't be a level. Weight in a distant band can pull a mark far out, and the centre too.", "The U lowers the filled states of the shell that it acts on and raises the empty ones, so these figures depend on its size.", "The shares of the highest filled and the lowest empty state are means over any states that are degenerate with them. Those within 0.3 eV can differ, since a flatter band nearby can outweigh that state.", "The remaining notes are on the crystal's structure and ground state.", "A non-collinear magnetic order, of which none was calculated, may be lower.", "In our tests on oxides, the gap in r²SCAN with a U missed measured ones by 0.5 eV on average, and was about as often too wide as too narrow.", "r²SCAN+U can choose the wrong magnetic order, or give one to a crystal that really has none."], "caution": "Some of these results are doubtful; see the notes after them.", "values": {"filled_shells": {"V 3d": {"electrons_per_atom": 3.5, "centre_eV": -1.22, "lower_mark_eV": -6.1, "upper_mark_eV": -0.2}, "Si 3p": {"electrons_per_atom": 0.9, "centre_eV": -7.54, "lower_mark_eV": -8.3, "upper_mark_eV": -6.2}, "O 2p": {"electrons_per_atom": 5.1, "centre_eV": -6.0, "lower_mark_eV": -8.4, "upper_mark_eV": -4.5}}, "shares_within_0.3_eV_of_the_valence_band_top_percent": {"V 3d": 91, "O 2p": 8, "the rest": 1}, "shares_within_0.3_eV_of_the_conduction_band_bottom_percent": {"V 3d": 10, "O 2p": 3, "Si 3p": 2, "the rest": 84}, "shares_of_the_highest_filled_state_percent": {"V 3d": 88, "O 2p": 10, "the rest": 1}, "shares_of_the_lowest_empty_state_percent": {"V 3d": 9, "Si 3p": 1, "O 2p": 1, "the rest": 89}}, "structure": {"cell": {"a": 10.484, "b": 6.076, "c": 4.862}, "sites": [["V", "4a", 0, 0, 0], ["V", "4c", 0.2274, 0.25, 0.494], ["Si", "4c", 0.4053, 0.25, 0.9281], ["O", "4c", 0.05, 0.25, 0.7066], ["O", "4c", 0.405, 0.25, 0.2605], ["O", "8d", 0.1614, 0.5362, 0.2786]], "relaxed_in": "r²SCAN+U (U = 1 eV on V)", "starting_structure": "a calculated one from the Alexandria database"}, "ground_state": {"method": "r²SCAN+U", "program": "our DFT code", "energy_above_hull_meV_per_atom": 27, "magnetic_order": "antiferromagnetic", "kind_of_order_is_decided_in_this_method": false}, "notes_on_the_results": {"notes": ["The rest of the states lies in shells that aren't named, such as most elements' outer s, or in no orbital, as between the atoms. At the conduction-band bottom it is so large that the named shells are a poor description. Most metals' empty p shells aren't projected on, so their neighbours' counts and shares take in part of that weight.", "The remaining notes are on the crystal's structure and ground state.", "The crystal lies 27 meV per atom above another structure of this formula, one from the Materials Project in space group Fd-3m.", "The magnetic order is undecided, since the lowest states are too close to rank with confidence.", "In its magnetic order, a distortion shifts atoms by up to 0.04 Å, which is averaged out in the structure that is given."]}, "run_times": {"this_property": ["Our DFT code, r²SCAN+U single point with density of states (28 atoms, 60 k-points, 648-point k-mesh for the density of states, spin-polarised): 2.9 min on 16 vCPUs (AMD EPYC)."]}}